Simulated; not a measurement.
{"formula": "LiInGe2O6", "space_group": "C2/c", "property": "electric field gradients and quadrupole couplings", "method": {"name": "r²SCAN", "program": "dft", "known_error": "In our tests on 74 crystals, 83 quadrupole couplings of various elements lay typically 10% from the measured ones, and within 25% four times in five, though small ones can be far off."}, "notes": ["The gradients are for atoms at rest. Vzz is the tensor's principal value of largest size. A coupling is the size of eQVzz/h, for the isotope's tabulated quadrupole moment Q (Stone, IAEA, INDC(NDS)-0833, 2021). A site's number counts its element's sites in the structure's order.", "Spin–orbit coupling is left out, which can move the gradients at and beside In. In our tests it moved some heavy elements' by next to nothing, and Bi's in Bi₂Se₃ by over half.", "The remaining notes are on the crystal's structure and ground state.", "The gap in r²SCAN is typically 20 to 30% too narrow, by our tests."], "caution": "Some of these results are doubtful; see the notes after them.", "values": {"sites": {"Li": {"Vzz_1e21_V_per_m2": -0.23, "asymmetry": 0.37, "isotope": "7Li", "quadrupole_coupling_size_MHz": 0.225, "highest_NQR_line_MHz": 0.115}, "In": {"Vzz_1e21_V_per_m2": -4.31, "asymmetry": 0.65, "Vzz_axis": "at 47° to its shortest bond (to O)", "isotope": "115In", "quadrupole_coupling_size_MHz": 80.5, "highest_NQR_line_MHz": 12.9}, "Ge": {"Vzz_1e21_V_per_m2": -6.75, "asymmetry": 0.46, "isotope": "73Ge", "quadrupole_coupling_size_MHz": 32.0, "highest_NQR_line_MHz": 5.24}, "O1": {"Vzz_1e21_V_per_m2": 8.24, "asymmetry": 0.81, "isotope": "17O", "quadrupole_coupling_size_MHz": 5.1, "highest_NQR_line_MHz": 1.39}, "O2": {"Vzz_1e21_V_per_m2": 10.4, "asymmetry": 0.47, "isotope": "17O", "quadrupole_coupling_size_MHz": 6.44, "highest_NQR_line_MHz": 1.86}, "O3": {"Vzz_1e21_V_per_m2": 11.8, "asymmetry": 0.56, "isotope": "17O", "quadrupole_coupling_size_MHz": 7.32, "highest_NQR_line_MHz": 2.08}}}, "structure": {"cell": {"a": 10.005, "b": 9.237, "c": 5.543, "beta": 109.08}, "sites": [["Li", "4e", 0, 0.2356, 0.25], ["In", "4e", 0, 0.8941, 0.25], ["Ge", "8f", 0.1959, 0.4123, 0.7288], ["O", "8f", 0.1172, 0.0807, 0.1523], ["O", "8f", 0.1241, 0.247, 0.6125], ["O", "8f", 0.1374, 0.4557, 0.9876]], "relaxed_in": "r²SCAN", "starting_structure": "a calculated one from the Alexandria database"}, "ground_state": {"method": "r²SCAN", "program": "dft", "energy_above_hull_meV_per_atom": 5, "magnetic_order": "none"}, "notes_on_the_results": {"notes": ["By Löwdin's projections, In's p orbital along the axis of Vzz holds 0.40 electrons, and the two across it 0.37 each on average. These counts move charge from anions to cations, so they compare only between sites with like neighbours, and to about 0.03 electron. In our tests an imbalance of under 0.2 electron followed the gradient poorly.", "Where the asymmetry is near 1, Vzz's sign and axis say little."]}, "run_times": {"this_property": ["r²SCAN single point with electric field gradients (20 atoms, 168 k-points): 12 s on 16 vCPUs (Intel Xeon).", "r²SCAN single point (20 atoms, 168 k-points): 15 s on 16 vCPUs (Intel Xeon).", "Together these used 7.2 vCPU-minutes."]}}